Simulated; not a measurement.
{"formula": "SiP", "space_group": "Cmc2_1", "property": "relaxed structure and ground state", "method": {"name": "SCAN", "program": "VASP 6.6.1", "in_general": "The crystal is relaxed with density functional theory in VASP, a plane-wave PAW code, using SCAN, a meta-GGA functional, with spin. DFT starts from a learned potential's guess (PET-MAD or PET-OMat) where that lies near the starting structure, and from the starting structure too where the guess goes far. A few collinear magnetic orders are tried wherever a moment survives, and the relaxation keeps the starting symmetry unless such an order lowers it. All this is at 0 K, for perfectly ordered crystals, without zero-point energy, spin–orbit coupling, a Hubbard U or long-range dispersion forces. VASP gives the energies, forces and stresses, and our own optimiser moves the atoms and the cell, with the stress corrected for the finite cutoff."}, "structure": {"cell": {"a": 3.514, "b": 20.486, "c": 14.297}, "sites": [["Si", "4a", 0, 0.0593, 0], ["Si", "4a", 0, 0.1701, 0.0405], ["Si", "4a", 0, 0.2026, 0.6095], ["Si", "4a", 0, 0.2058, 0.4463], ["Si", "4a", 0, 0.4319, 0.9314], ["Si", "4a", 0, 0.4352, 0.0947], ["P", "4a", 0, 0.0009, 0.6351], ["P", "4a", 0, 0.1147, 0.3575], ["P", "4a", 0, 0.2305, 0.9057], ["P", "4a", 0, 0.311, 0.6375], ["P", "4a", 0, 0.344, 0.1833], ["P", "4a", 0, 0.4598, 0.4029]], "relaxed_in": "SCAN", "starting_structure": "a measured one from the Crystallography Open Database", "before_relaxation": {"space_group": "Cmc2_1", "cell": {"a": 3.526, "b": 20.563, "c": 13.666}, "sites": [["Si", "4a", 0, 0.06, 0], ["Si", "4a", 0, 0.1707, 0.0422], ["Si", "4a", 0, 0.2019, 0.6147], ["Si", "4a", 0, 0.2048, 0.443], ["Si", "4a", 0, 0.4326, 0.9279], ["Si", "4a", 0, 0.4358, 0.0994], ["P", "4a", 0, 0.0003, 0.6423], ["P", "4a", 0, 0.1138, 0.3497], ["P", "4a", 0, 0.231, 0.9001], ["P", "4a", 0, 0.3104, 0.6447], ["P", "4a", 0, 0.3445, 0.1928], ["P", "4a", 0, 0.4588, 0.3975]]}}, "values": {"volume_Å3_per_atom": 21.44, "density_g_per_cm3": 2.29, "formation_energy_eV_per_atom": -0.18, "band_gap_eV": 1.62, "least_direct_gap_eV": 1.76, "magnetic_order": "none"}, "measured": ["Measured at an unlisted temperature: a = 3.526 Å, b = 20.563 Å and c = 13.666 Å (Li et al., CrystEngComm, 2017; COD 7229436). The relaxed volume is 3.9% larger. In the measured cell, the relaxed fractional coordinates put every atom within 0.12 Å of its measured place."], "notes_on_the_results": {"notes": ["Relaxed SiP: space group Cmc2_1, 24 atoms in the primitive cell, 21.44 Å³ per atom, 2.29 g/cm³", "Neighbours: Si1, Si2, Si3, Si4, Si5 and Si6 have 3 P at 2.26 to 2.29 Å and 1 Si at 2.33 to 2.34 Å [SiP₃, with angles of 101 to 115°]. P1, P2, P3, P4, P5 and P6 have 3 Si at 2.26 to 2.29 Å.", "The strongest bonds, judged by their lengths, form layers, and the shortest contact between those is P–P at 3.91 Å.", "Formation energy: −0.180 eV per atom, from Si (space group Fd-3m) and black P (space group Cmce; measured enthalpies start from red P or else from white P, which lies higher).", "Magnetism: no moments survive from a start with parallel spins.", "Band gap (SCAN): 1.62 eV, indirect, from a point near k = (0.07, 0.06, 0) to a point near k = (0.36, 0.96, 0). The least direct gap is 1.76 eV, at a point near k = (0, 0.27, 0). Here k is in the reciprocal axes of the conventional cell."]}, "run_times": {"this_calculation": ["VASP, SCAN single point (24 atoms, 10 k-points, spin-polarised, light settings): 5.0 min on 4 vCPUs (AMD EPYC).", "The learned potential PET-OMat, finite-difference Hessian to precondition DFT's relaxation, 2 runs (24 atoms): 12 s each on 4 vCPUs.", "VASP, SCAN relaxation, 2 runs (24 atoms): 6.3 min (81 k-points, 3 steps) and 15 min (10 k-points, 6 steps) on 16 vCPUs (AMD EPYC).", "VASP, SCAN single point with band energies (24 atoms, 20 k-points, bands at 133 k-points): 13 min on 16 vCPUs (AMD EPYC).", "Together these used 9.5 vCPU-hours."]}}